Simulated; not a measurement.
{"formula": "Ba3Ag2Zn2Sb4", "space_group": "P-3m1", "property": "electric field gradients and quadrupole couplings", "method": {"name": "r²SCAN+rVV10", "program": "dft", "known_error": "In our tests on 74 crystals, 83 quadrupole couplings of various elements lay typically 10% from the measured ones, and within 25% four times in five, though small ones can be far off."}, "notes": ["The gradients are for atoms at rest. Vzz is the tensor's principal value of largest size. A coupling is the size of eQVzz/h, for the isotope's tabulated quadrupole moment Q (Stone, IAEA, INDC(NDS)-0833, 2021). A site's number counts its element's sites in the structure's order.", "Spin–orbit coupling is left out, which can move the gradients at and beside Sb. In our tests it moved some heavy elements' by next to nothing, and Bi's in Bi₂Se₃ by over half."], "caution": "Some of these results are doubtful; see the notes after them.", "structure": {"cell": {"a": 4.74, "c": 17.107}, "sites": [["Ba", "1a", 0, 0, 0], ["Ba", "2c", 0, 0, 0.275], ["Ag", "2d", "1/3", "2/3", 0.1389], ["Zn", "2d", "1/3", "2/3", 0.5624], ["Sb", "2d", "1/3", "2/3", 0.4015], ["Sb", "2d", "1/3", "2/3", 0.8635]], "relaxed_in": "r²SCAN+rVV10", "starting_structure": "a calculated one, made by putting other elements into a structure from the Materials Project or the Crystallography Open Database and relaxing it with the learned potential PET-OMat"}, "values": {"sites": {"Ba1": {"Vzz_1e21_V_per_m2": -1.85, "asymmetry": 0.0, "isotope": "137Ba", "quadrupole_coupling_size_MHz": 10.6, "highest_NQR_line_MHz": 5.29}, "Ba2": {"Vzz_1e21_V_per_m2": -1.1, "asymmetry": 0.0, "isotope": "137Ba", "quadrupole_coupling_size_MHz": 6.3, "highest_NQR_line_MHz": 3.15}, "Ag": {"Vzz_1e21_V_per_m2": 18.8, "asymmetry": 0.0}, "Zn": {"Vzz_1e21_V_per_m2": -0.97, "asymmetry": 0.0, "isotope": "67Zn", "quadrupole_coupling_size_MHz": 2.86, "highest_NQR_line_MHz": 0.857}, "Sb1": {"Vzz_1e21_V_per_m2": -12.1, "asymmetry": 0.0, "Vzz_axis": "along c (towards a neighbouring Zn)", "isotope": "121Sb", "quadrupole_coupling_size_MHz": 159, "highest_NQR_line_MHz": 47.6}, "Sb2": {"Vzz_1e21_V_per_m2": -13.1, "asymmetry": 0.0, "Vzz_axis": "along c", "isotope": "121Sb", "quadrupole_coupling_size_MHz": 172, "highest_NQR_line_MHz": 51.6}}}, "ground_state": {"method": "r²SCAN+rVV10", "program": "dft", "energy_above_hull_meV_per_atom": 38, "magnetic_order": "none"}, "notes_on_the_results": {"notes": ["By Löwdin's projections, Sb1's p orbital along the axis of Vzz holds 1.50 electrons, and the two across it 1.40 each on average; Sb2's p orbital along the axis of Vzz holds 1.44 electrons, and the two across it 1.31 each on average. These counts move charge from anions to cations, so they compare only between sites with like neighbours, and to about 0.03 electron. In our tests an imbalance of under 0.2 electron followed the gradient poorly.", "At Ba1, Ba2, Ag and Zn, a coarser mesh of k-points may change the gradient by up to a quarter, or by 0.04 × 10²¹ V/m² where it is small."]}, "run_times": {"this_property": ["r²SCAN+rVV10 single point with electric field gradients, 2 runs (11 atoms): 12 s (324 k-points) and 18 s (784 k-points) on 16 vCPUs (AMD EPYC).", "r²SCAN+rVV10 single point (11 atoms, 324 k-points): 15 s on 16 vCPUs (AMD EPYC).", "Together these used 12 vCPU-minutes."]}}